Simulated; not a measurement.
{"formula": "CoMn2O6", "space_group": "C2/m", "property": "dielectric response", "method": {"name": "r²SCAN+U+rVV10 (U = 2.3 eV on Co and 1.7 eV on Mn) finite displacements for the vibrations and the Born charges, by forces and Berry phases, and HSE06 perturbation theory for the electronic permittivity, at 0 K, in its magnetic order", "program": "dft", "known_error": "In our tests of this method on magnetic insulators in which HSE06 gave a value, most of them with a U, the electronic permittivity was typically 5% from the measured one (12 crystals, whose mean errors reached 10%), and the static one typically 7% (15, many measured at room temperature, whose mean errors reached 21%), but no tested crystal was made of layers or chains."}, "notes": ["Perturbation theory here doesn't take r²SCAN with spin, so the electronic permittivity is HSE06's, on the same structure.", "The indices and the reflectance, at normal incidence, hold well below the gap and above the vibrations, and the polarisability is by Clausius and Mossotti's relation. A single permittivity is a mean over directions, and the single index and the reflectance follow from the mean electronic permittivity. The principal indices are listed lowest first, and the birefringence is their spread.", "Tensors have x along a and y in the plane of a and b, and a Born tensor is that of the atom at its site's listed position, with a row for each direction of the field. An element's sites are numbered in the structure's order.", "The listed frequencies are harmonic, at Γ and transverse, with each degenerate set given once. Stability away from Γ wasn't calculated.", "The remaining notes are on the crystal's structure and ground state.", "In our tests on oxides, the gap in r²SCAN with a U missed measured ones by 0.5 eV on average, and was about as often too wide as too narrow.", "r²SCAN+U+rVV10 can choose the wrong magnetic order, or give one to a crystal that really has none."], "caution": "Some of these results are doubtful; see the notes after them.", "structure": {"cell": {"a": 12.002, "b": 2.852, "c": 5.5, "beta": 100.34}, "sites": [["Co", "2a", 0, 0, 0], ["Mn", "4i", 0.3341, 0, 0.6689], ["O", "4i", 0.1577, 0, 0.1003], ["O", "4i", 0.1737, 0, 0.5622], ["O", "4i", 0.4931, 0, 0.774]], "relaxed_in": "r²SCAN+U+rVV10 (U = 2.3 eV on Co and 1.7 eV on Mn)", "starting_structure": "a calculated one from the Alexandria database"}, "values": {"static_permittivity": 13.3, "electronic_permittivity": 7.01, "ionic_permittivity": 6.28, "refractive_index": 2.65, "principal_refractive_indices": [1.757, 2.981, 3.01], "birefringence": 1.253, "reflectance_below_the_gap": 0.204, "electronic_polarisability_Å3_per_formula_unit": 14.7, "static_permittivity_tensor": [[10.2, 0, 7.4], [0, 18.4, 0], [7.4, 0, 11.3]], "electronic_permittivity_tensor": [[5.78, 0, 2.89], [0, 9.06, 0], [2.89, 0, 6.2]], "born_charges_e": [{"site": "Co", "mean": 3.33, "tensor": [[2.59, 0, 1.52], [0, 4.83, 0], [1.65, 0, 2.58]]}, {"site": "Mn", "mean": 4.32, "tensor": [[3.43, 0, 2.4], [0, 5.64, 0], [2.35, 0, 3.9]]}, {"site": "O1", "mean": -1.96, "tensor": [[-1.56, 0, -1.09], [0, -2.57, 0], [-1.0, 0, -1.76]]}, {"site": "O2", "mean": -2.19, "tensor": [[-1.75, 0, -1.21], [0, -2.87, 0], [-1.17, 0, -1.96]]}, {"site": "O3", "mean": -1.83, "tensor": [[-1.41, 0, -0.86], [0, -2.62, 0], [-1.0, 0, -1.47]]}], "infrared_active_frequencies_cm-1": [153, 237, 340, 474, 500, 512, 525, 542, 568, 595, 607, 659], "permittivity_that_each_adds": [0.01, 0.13, 0.06, 1.79, 2.21, 0.62, 0.0, 1.18, 0.17, 0.02, 0.08, 0.01], "other_optical_frequencies_cm-1": [149, 223, 346, 443, 484, 501, 527, 534, 549, 580, 600, 654], "highest_polar_longitudinal_frequency_cm-1": 724}, "ground_state": {"method": "r²SCAN+U+rVV10", "program": "dft", "energy_above_hull_meV_per_atom": 120, "magnetic_order": "ferromagnetic", "kind_of_order_is_decided_in_this_method": false}, "notes_on_the_results": {"notes": ["Light that passes straight through the layers has indices of 2.981 and 3.010, which differ by 0.028.", "For a field straight across the layers the static permittivity is 3.39. Of the 6.28 that the ions add to the mean permittivity, 2.21 comes from the vibration at 500 cm⁻¹ (kinetic energy 69% O and 25% Mn), 1.79 from that at 474 cm⁻¹ (73% O and 27% Mn) and 1.18 from that at 542 cm⁻¹ (68% O and 31% Co). The lowest vibration that adds 0.1 or more is at 237 cm⁻¹ (46% Co, 29% Mn and 25% O), and adds 0.13. The polar vibrations' mean frequency, weighted by what each adds and taken over inverse squares, is 483 cm⁻¹.", "The lowest optical vibration's kinetic energy is 67% Mn and 33% O, and the highest one's 73% O and 20% Co.", "Where the gap without exact exchange is narrow or closed, as it is here, HSE06's electronic permittivity can be far off.", "The structure's symmetry forbids piezoelectricity.", "For comparison, the crystal was relaxed again and calculated wholly in PBEsol, with a U of 3.32 eV on Co and 3.9 eV on Mn, without dispersion forces. Its volume there is 12.2% larger. Its gap on the k-mesh is then 1.32 eV. That gives a mean electronic permittivity of 7.18 and a static one of 12.2, with the lowest vibration at 141 cm⁻¹. That relaxation, and any run in PBEsol with phonons or Berry phases, count in this record's times, but not in its values.", "The remaining notes are on the crystal's structure and ground state.", "The magnetic order is undecided, since the lowest states are too close to rank with confidence.", "The gap depends on the order: in r²SCAN+U+rVV10 and on the same k-points, another state, with opposed spins and no net moment, has a gap that is 0.30 eV wider."]}, "run_times": {"this_property": ["r²SCAN+U+rVV10 finite-difference Γ-point phonons with their ground state (9 atoms, 160 k-points, spin-polarised): 4.0 min on 16 vCPUs (Intel Xeon).", "r²SCAN+U+rVV10 single point with Berry-phase polarisation, 19 runs (9 atoms, 600 k-points, spin-polarised): 13 to 81 s each on 16 vCPUs (Intel Xeon), summing to 12 min.", "HSE06 single point (9 atoms, 48 k-points, spin-polarised): 85 s on 16 vCPUs (Intel Xeon).", "HSE06 DFPT permittivity and Born charges with their ground state (9 atoms, 48 k-points, further k-points of its own for the field's response, spin-polarised): 3.2 min on 16 vCPUs (Intel Xeon).", "PBEsol+U single point, 4 runs (9 atoms, spin-polarised): from 9 s (60 k-points, light settings) to 14 s (120 k-points) on 4 vCPUs (AMD EPYC), summing to 43 s.", "PBEsol+U search for the lowest filling of the orbitals, 2 runs (9 atoms, 30 k-points, spin-polarised, light settings): 7 to 37 s each on 4 vCPUs (AMD EPYC).", "PBEsol+U relaxation, 2 runs (9 atoms, spin-polarised): 18 s (96 k-points, 2 steps) and 47 s (120 k-points, 11 steps) on 4 vCPUs (AMD EPYC).", "PBEsol+U relaxation (9 atoms, 405 k-points, spin-polarised, 2 steps): 13 s on 16 vCPUs (AMD EPYC).", "PBEsol+U single point with band energies (9 atoms, 405 k-points, bands at 182 k-points, spin-polarised): 14 s on 16 vCPUs (AMD EPYC).", "PBEsol+U single point with band energies (9 atoms, 405 k-points, bands at 60 k-points, spin-polarised): 39 s on 4 vCPUs (AMD EPYC).", "PBEsol+U DFPT Γ-point phonons, permittivity and Born charges with their ground state (9 atoms, 160 k-points, 640-point k-mesh for the field's response in a reduced basis, 1,024-point k-mesh for the sum of the electric susceptibility, spin-polarised): 6.2 min on 16 vCPUs (Intel Xeon).", "Together these used 7.5 vCPU-hours."]}}